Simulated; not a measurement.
{"formula": "ZrOsGe", "space_group": "P-62m", "property": "surface energy and work function", "of": {"face": "(1 0 -1 0)", "termination": "Zr, with Ge at 0.48 Å beneath it as cut"}, "method": {"name": "r²SCAN on a slab", "program": "dft", "known_error": "In our r²SCAN tests, work functions were 0.2 eV too low on average and up to 0.7 (37 faces of 16 crystals), and five elements' mean surface energies within 21% of measurement; compounds' are untested."}, "notes": ["The surface stress is rough: in our test on one face of a metal, it went from 0.8 to 1.9 N/m with the mesh and the thickness.", "The cut breaks 15.6 Zr–Ge (2.78 Å), 15.6 Zr–Os (2.97 Å), 15.6 Zr–Zr (3.50 Å) and 7.8 Os–Ge (2.59 Å) bonds per nm², for the two new faces together.", "The slab is bare and stoichiometric. A learned potential (PET-OMat) chose its cut and starting positions, from which r²SCAN relaxed it. A reconstruction may have been missed, and no other thickness was tried.", "The values leave out spin–orbit coupling.", "The remaining notes are on the crystal's structure and ground state.", "A real form can lie above another if it is made at high pressure or temperature. DFT can also misrank two forms, as r²SCAN puts rutile above anatase, and hcp Co above bcc."], "caution": "Some of these results are doubtful; see the notes after them.", "values": {"surface_energy_J_per_m2": 2.56, "work_function_eV": 4.02, "tensile_surface_stress_averaged_over_directions_N_per_m": 4.0, "outer_atoms_move_out_from_slab_middle_A": {"Zr": -0.23}}, "structure": {"cell": {"a": 6.729, "c": 3.814}, "sites": [["Zr", "3f", 0.4162, 0, 0], ["Os", "3g", 0.7553, 0, 0.5], ["Ge", "1a", 0, 0, 0], ["Ge", "2d", "1/3", "2/3", 0.5]], "relaxed_in": "r²SCAN", "starting_structure": "a calculated one from the Materials Project", "slab": {"atoms": 27, "thickness_A": 17.5, "surface_cell": {"a": 3.81, "b": 6.73, "gamma": 90.0}}}, "ground_state": {"method": "r²SCAN", "program": "dft", "energy_above_hull_meV_per_atom": 21, "magnetic_order": "none"}, "notes_on_the_results": {"notes": ["The final run, on a finer mesh than the relaxation's, leaves forces of up to 0.09 eV/Å, so the moves are rough.", "The remaining notes are on the crystal's structure and ground state.", "The crystal lies 21 meV per atom above another structure of this formula, one built by analogy with a form of ZrRuGe, in space group Ima2."]}, "run_times": {"this_property": ["The learned potential PET-OMat, first guess at the structure, which DFT may not use (9 atoms): 10 s on 4 vCPUs (AMD EPYC).", "The learned potential PET-OMat, screening and relaxations of candidate slabs, 3 runs (at most 112 atoms): from 37 s (1 face) to 4.2 min (11 faces) on 16 vCPUs (AMD EPYC), summing to 6.5 min.", "r²SCAN relaxation in a fixed cell, 3 runs (cell with vacuum): from 36 s (27 atoms, 36 k-points, 6 steps) to 67 s (27 atoms, 60 k-points, 6 steps) on 16 vCPUs, summing to 2.7 min.", "r²SCAN single point, 4 runs: from 35 s (9 atoms, 1,377 k-points) to 4.3 min (45 atoms, 49 k-points, cell with vacuum) on 4 vCPUs (Intel Xeon), summing to 10 min.", "r²SCAN single point, 2 runs (27 atoms, cell with vacuum): 13 s (81 k-points) and 72 s (135 k-points) on 16 vCPUs.", "Together these used 3.5 vCPU-hours.", "These runs were for 3 cuts of its faces together."]}}